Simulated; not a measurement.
{"formula": "C3H8S2", "space_group": "P2_1/c", "property": "relaxed structure and formation energy", "method": {"name": "r²SCAN+rVV10", "program": "dft", "known_error": "On molecular and organic crystals with hydrogen in our tests, none with a Hubbard U, it put 14 formation energies 0.1 eV per atom below their measured enthalpies, and made volumes 5% too small, on average. Its competing phases and elements may have used any of our builds. Put on one zero, their energies agreed within 0.13 meV per atom in nine of ten, but about one magnetic run in fifty ended in another state."}, "notes": ["A learned potential took the relaxation's first steps, and DFT finished it. No distortion of lower symmetry was looked for, except any that an order of spins or orbitals brings, so the crystal may be unstable against one.", "The hull is built from a list of measured and predicted phases of these elements, in the same method. Most of those were relaxed by a learned potential and then loosely by DFT, which in a few left the potential's cell as it was.", "The formation energy leaves out zero-point energy, which matters with so much hydrogen.", "The cohesive energy is relative to free atoms, and not to free molecules.", "An organic compound can lie far above the hull and still keep, since its bonds change only over high barriers.", "The groups are judged by their atoms' distances, and leave out bonds to metals.", "A label such as C1 counts that element's sites, in the structure's order.", "The formation energy is relative to graphite, H₂ molecules and orthorhombic S₈.", "Our list of phases has no other structure of this formula, so none was compared.", "In a crystal of molecules, the gap in r²SCAN+rVV10 was typically 35 to 45% narrower than by G₀W₀ in our tests."], "values": {"formation_energy_eV_per_atom": -0.133, "energy_above_hull_meV_per_atom": 65, "cohesive_energy_eV_per_atom": 3.82, "band_gap_eV": 4.21, "gap_is_direct": false, "least_direct_gap_eV": 4.27, "density_g_per_cm3": 1.37, "volume_Å3_per_atom": 10.06, "magnetic_order": "none", "covalent_groups_of_non_metals_per_formula_unit": {"C3H8S2": 1}, "dimensions_of_bonding": 0, "is_polar": false, "nearest_neighbours_Å": {"C–H": 1.09, "C–S": 1.8}, "neighbours": {"C1 and C3": "3 H at 1.09 Å and 1 S at 1.80 Å", "C2": "2 H at 1.09 Å (108° apart) and 2 S at 1.80 and 1.81 Å (S–C–S 117°)", "H1, H2, H3, H4, H5, H6, H7 and H8": "1 C at 1.09 Å", "S1 and S2": "2 C at 1.80 to 1.81 Å (100° apart)"}, "lowest_mixture_of_other_formulas": [{"formula": "CH4", "space_group": "I-43m", "share_of_atoms": 0.769, "formation_energy_eV_per_atom": -0.258, "structure_is_from": "the Materials Project"}, {"formula": "S", "share_of_atoms": 0.154}, {"formula": "C", "share_of_atoms": 0.077}], "energy_above_that_mixture_meV_per_atom": 65}, "structure": {"cell": {"a": 6.812, "b": 10.389, "c": 7.793, "beta": 108.54}, "sites": [["C", "4e", 0.0824, 0.2153, 0.2195], ["C", "4e", 0.2264, 0.6084, 0.9334], ["C", "4e", 0.4098, 0.5631, 0.6689], ["H", "4e", 0.0355, 0.6648, 0.2386], ["H", "4e", 0.0816, 0.1807, 0.087], ["H", "4e", 0.2333, 0.1976, 0.3197], ["H", "4e", 0.2395, 0.6617, 0.0576], ["H", "4e", 0.2616, 0.5074, 0.9689], ["H", "4e", 0.2502, 0.5539, 0.5799], ["H", "4e", 0.4706, 0.0308, 0.2235], ["H", "4e", 0.4953, 0.1018, 0.9082], ["S", "4e", 0.0374, 0.1137, 0.7159], ["S", "4e", 0.4221, 0.676, 0.8475]], "relaxed_in": "r²SCAN+rVV10", "before_relaxation": {"source": "a calculated one from the Materials Project", "space_group": "P2_1/c", "cell": {"a": 7.249, "b": 11.084, "c": 8.161, "beta": 109.09}, "sites": [["C", "4e", 0.0738, 0.2254, 0.2287], ["C", "4e", 0.2217, 0.6091, 0.9241], ["C", "4e", 0.4066, 0.5626, 0.6802], ["H", "4e", 0.0361, 0.6764, 0.2313], ["H", "4e", 0.0751, 0.1917, 0.1024], ["H", "4e", 0.2176, 0.2106, 0.3265], ["H", "4e", 0.2337, 0.659, 0.0437], ["H", "4e", 0.2531, 0.5135, 0.9584], ["H", "4e", 0.2588, 0.5552, 0.586], ["H", "4e", 0.4575, 0.0263, 0.2364], ["H", "4e", 0.4941, 0.0962, 0.8859], ["S", "4e", 0.0273, 0.1143, 0.7227], ["S", "4e", 0.4102, 0.671, 0.8464]]}}, "notes_on_the_results": {"notes": ["The strongest bonds, judged by their lengths, form separate C₃H₈S₂ groups, and the shortest contact between those is H–H at 2.27 Å. Between atoms other than H it is C–C at 3.49 Å.", "The relaxed crystal is itself among the listed phases, one from the Materials Project, and the Materials Project or the COD lists a sample in its space group.", "No moments survive from a start with parallel spins.", "The band gap is indirect, from the zone-boundary point k = (0, 0.5, 0) to a point near k = (0.07, 0, 0.29). The least direct gap lies at a point near k = (0.07, 0, 0.29). Here k is in the reciprocal axes of the conventional cell."]}, "run_times": {"relaxation_and_ground_state": ["The learned potential PET-MAD, first guess at the structure, which DFT may not use (52 atoms): 24 s on 4 vCPUs (AMD EPYC).", "r²SCAN+rVV10 single point (52 atoms, 20 k-points, spin-polarised): 7 s on 16 vCPUs (AMD EPYC).", "r²SCAN+rVV10 relaxation, 2 runs (52 atoms): 13 s (90 k-points, 2 steps) and 21 s (20 k-points, 12 steps) on 16 vCPUs (AMD EPYC).", "r²SCAN+rVV10 single point with band energies, 3 runs (52 atoms, 20 k-points): from 8 s (bands at 26 k-points) to 13 s (bands at 60 k-points) on 16 vCPUs (AMD EPYC), summing to 33 s.", "Together these used 21 vCPU-minutes."]}}